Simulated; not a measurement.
{"subject": "Diffusion of In in place of Ni, with one Ni vacancy, along the (110) twin boundary of NiSi (MnP type)", "series": ["Vacancies, alone or with a guest, diffusing along the (110) twin boundary of NiSi (MnP type), in which the moving element changes", "Diffusion of In in place of Ni, with one Ni vacancy, along grain boundaries of NiSi (MnP type), in which the boundary changes"], "method": "Plane-wave PAW r²SCAN, at a cutoff of 480 eV, with no spin–orbit coupling, zero-point energy, tunnelling or entropy. The periodic cell has 144 sites and one defect, 8.3 Å from its images. Its size is fixed, as are the atoms at its second boundary, 12.5 Å away. The perfect crystal's cell has 96 sites, and meshes that are about as dense. A learned potential proposed the defect's forms and the hops between them, some of several atoms at once, within about 4.5 Å of the boundary. An optimiser of ours then relaxed on r²SCAN's forces the forms that might be lowest, and the forms and saddles of the lowest routes, aiming at 0.03 eV/Å, on 6 k-points and with a Gaussian smearing of 0.25 eV. Those runs had no spin. It passed by those of the host's hops that the potential, corrected by the case's DFT results, put about 0.3 eV or more under their route's top. Hops in which atoms pass from site to site in a ring round the cell, or that take an antisite about half its width from the rest of the defect, were left out. Each relaxed hop was traced from end to end, in steps that move no atom by more than about 1 Å, so a short one may have no points but its ends and its top. No frequencies were calculated. Each energy is a single point on 36 k-points, with a search for lower electronic states, extrapolated from a smearing of 0.15 eV. There the program solves a few k-points and interpolates to the rest, and the search's trials take a coarser mesh. The other methods are such single points on r²SCAN's deciding structures, on 36 k-points, scaled to their own volume of NiSi: PBEsol (360 eV, lengths × 0.9978) and RPBE (360 eV, lengths × 1.0162). Lengths, charges and moments are r²SCAN's. A route is a chain of hops that carries In on without end, at least partly along the named direction, and its migration barrier is its highest point over that defect's lowest form. A guest and its vacancy or extra atom travel together, within about half the cell's width, so routes on which they part are left out. Of the host's atoms only Ni was sent from site to site, so forms and routes with antisites weren't sought, though any that turned up count. They could raise or lower the barrier. Each migration barrier counts from the lowest state in its own cell, so where the boundary binds the mover it can have a higher one than the crystal and still carry more.", "known_errors": "In random cases without a gap, a second search, twice as hard and on another potential, changed the easiest direction's value by 0.03 eV on average (2% of the mean value), and by over 0.1 eV in 4 of 32, and the other direction's by 0.02 eV on average (1% of the mean value), and by over 0.1 eV in 3 of 32. In tests, mostly of metals' grain boundaries, a new search in a cell of about twice the area changed the easiest direction's value by 0.15 eV on average (8% of the mean value), and by over 0.1 eV in 7 of 12, and the other direction's by 0.13 eV on average (6% of the mean value), and by over 0.1 eV in 3 of 11. One ordered boundary or interface at 0 K isn't a real one, which is more disordered and has many routes. ", "lab_check": "Too few measurements could be compared to pass or fail our migration barriers in conducting compounds. The mean error of r²SCAN was 1.56 eV for 3 loosely measured activation energies of guests in films of TiN (205% of their size, with all of ours too high). Such measurements disagree widely, and a film may have open gaps between its grains.", "clean_boundary": {"method": "r²SCAN", "crystal": "MnP type", "disorientation_deg": 66.63, "energy_J_m2": 0.647, "excess_volume_A": -0.05, "work_of_separation_J_m2": 3.24, "roomiest_hole_radius_A": 1.94, "roomiest_hole_radius_in_the_bulk_A": 1.93, "repeat_in_coincidence_cells": 1, "found_by": "A search of 999 trials on interatomic potentials, ranked by the learned PET-MAD, varied the grains' slide, the boundary's number of atoms and its repeat, at the crystal's composition. r²SCAN relaxed the lowest candidates, and this is the lowest of those that ended soundly, or the simplest that ties with it."}, "doubts": ["Some of these results are doubtful; see the notes after them."], "in_the_perfect_crystal": [{"defect": "In in place of Ni, with one Ni vacancy", "searched": {"PET-MAD": {"starts": 44, "forms": 42, "paths": 223}, "r²SCAN": {"forms": 18, "paths": 14, "further_tops_looked_at": 21}}, "forms": [{"form": "A", "In": {"neighbours_A": {"Ni": [2.46, 2.47, 2.76, 2.8, 2.95], "Si": [2.65, 2.79, 2.8, 2.84, 2.94, 2.95]}, "next_atom_beyond_those_A": 3.17, "Voronoi_volume_A3": 15.8, "from_the_nearest_Ni_site_A": 1.66, "Bader_charge_e": 0.63}, "antisites": ["In on Si, 2.3 Å from the empty site", "Si on Ni, 4.2 Å from the empty site"], "element_of_the_empty_site": "Ni", "emptiest_Ni_site_before_it_was_emptied": {"neighbours_A": {"Si": [2.26, 2.31, 2.31, 2.36, 2.39, 2.39], "Ni": [2.64, 2.64, 2.69, 2.69]}, "next_atom_beyond_those_A": 3.34, "Voronoi_volume_A3": 11.5}, "nearest_atom_to_that_site_now_A": 0.03, "In_to_that_A": 2.81, "host_atoms_well_off_their_sites": 1, "over_the_lowest_form_eV": {"r²SCAN": 0.0}}, {"form": "B", "In": {"neighbours_A": {"Ni": [2.44, 2.46, 2.48, 2.73], "Si": [2.85, 2.87, 2.94, 2.98, 2.99, 3.01]}, "next_atom_beyond_those_A": 3.31, "Voronoi_volume_A3": 16.6, "from_the_nearest_Ni_site_A": 1.71, "Bader_charge_e": 0.6}, "antisites": ["In on Si, 2.3 Å from the empty site", "Si on Ni, 4.2 Å from the empty site"], "element_of_the_empty_site": "Ni", "emptiest_Ni_site_before_it_was_emptied": {"neighbours_A": {"Si": [2.26, 2.31, 2.31, 2.36, 2.39, 2.39], "Ni": [2.64, 2.64, 2.69, 2.69]}, "next_atom_beyond_those_A": 3.34, "Voronoi_volume_A3": 11.5}, "nearest_atom_to_that_site_now_A": 0.11, "In_to_that_A": 2.75, "host_atoms_well_off_their_sites": 1, "over_the_lowest_form_eV": {"r²SCAN": 0.07}}, {"form": "C", "In": {"neighbours_A": {"Si": [2.52, 2.55, 2.55, 2.66, 2.66, 2.72], "Ni": [2.71, 2.73, 2.73]}, "next_atom_beyond_those_A": 3.37, "Voronoi_volume_A3": 15.6, "from_the_nearest_Ni_site_A": 0.13, "Bader_charge_e": 0.3}, "emptiest_Ni_site_before_it_was_emptied": {"neighbours_A": {"Si": [2.26, 2.31, 2.31, 2.36, 2.39, 2.39], "Ni": [2.64, 2.64, 2.69, 2.69]}, "next_atom_beyond_those_A": 3.34, "Voronoi_volume_A3": 11.5}, "nearest_atom_to_that_site_now_A": 2.11, "In_to_that_A": 2.52, "over_the_lowest_form_eV": {"r²SCAN": 0.67}}, {"form": "D", "In": {"neighbours_A": {"Ni": [2.6, 2.78, 2.84, 2.87, 3.09], "Si": [2.74, 2.76, 2.78, 2.84, 2.91, 3.07, 3.17, 3.29]}, "next_atom_beyond_those_A": 3.62, "Voronoi_volume_A3": 17.4, "from_the_nearest_Ni_site_A": 1.78, "Bader_charge_e": 0.61}, "antisites": ["Si on Ni, 2.7 Å from the empty site"], "atoms_between_sites": ["In", "Ni"], "element_of_the_empty_site": "Ni", "emptiest_Ni_site_before_it_was_emptied": {"neighbours_A": {"Si": [2.26, 2.31, 2.31, 2.36, 2.39, 2.39], "Ni": [2.64, 2.64, 2.69, 2.69]}, "next_atom_beyond_those_A": 3.34, "Voronoi_volume_A3": 11.5}, "nearest_atom_to_that_site_now_A": 1.89, "In_to_that_A": 1.89, "host_atoms_well_off_their_sites": 2, "over_the_lowest_form_eV": {"r²SCAN": 1.15}}, {"form": "E", "In": {"neighbours_A": {"Ni": [2.44, 2.48, 2.49, 2.59], "Si": [2.79, 2.8, 2.96, 3.02, 3.03]}, "next_atom_beyond_those_A": 3.11, "Voronoi_volume_A3": 16.3, "from_the_nearest_Ni_site_A": 1.23, "Bader_charge_e": 0.63}, "antisites": ["Si on Ni, 3.3 Å from the empty site"], "atoms_between_sites": ["In", "Ni"], "element_of_the_empty_site": "Ni", "emptiest_Ni_site_before_it_was_emptied": {"neighbours_A": {"Si": [2.26, 2.31, 2.31, 2.36, 2.39, 2.39], "Ni": [2.64, 2.64, 2.69, 2.69]}, "next_atom_beyond_those_A": 3.34, "Voronoi_volume_A3": 11.5}, "nearest_atom_to_that_site_now_A": 2.06, "In_to_that_A": 3.07, "host_atoms_well_off_their_sites": 2, "over_the_lowest_form_eV": {"r²SCAN": 1.52}}, {"form": "F", "In": {"neighbours_A": {"Ni": [2.58, 2.59, 2.59, 2.97], "Si": [2.6, 2.6, 2.71, 2.71, 2.76, 2.93]}, "next_atom_beyond_those_A": 3.32, "Voronoi_volume_A3": 15.5, "from_the_nearest_Ni_site_A": 0.43, "Bader_charge_e": 0.53}, "emptiest_Ni_site_before_it_was_emptied": {"neighbours_A": {"Si": [2.26, 2.31, 2.31, 2.36, 2.39, 2.39], "Ni": [2.64, 2.64, 2.69, 2.69]}, "next_atom_beyond_those_A": 3.34, "Voronoi_volume_A3": 11.5}, "nearest_atom_to_that_site_now_A": 1.94, "In_to_that_A": 3.79, "host_atoms_well_off_their_sites": 2, "over_the_lowest_form_eV": {"r²SCAN": 2.03}}], "main_hops": [{"hop": 1, "between_forms": ["D", "C"], "atoms_that_move_A": [["Si", 2.27], ["Ni", 1.91], ["In", 1.7]], "In_at_the_top": {"neighbours_A": {"Si": [2.52, 2.56, 2.62, 2.64, 2.71, 2.72], "Ni": [2.69, 2.71, 2.82]}, "next_atom_beyond_those_A": 3.22, "Voronoi_volume_A3": 15.8, "Bader_charge_e": 0.33}, "top_over_its_two_ends_eV": {"r²SCAN": [1.23, 1.71]}, "top_over_the_lowest_form_eV": {"r²SCAN": 2.38}}, {"hop": 2, "between_forms": ["E", "F"], "atoms_that_move_A": [["Si", 1.94]], "Si_at_the_top": {"neighbours_A": {"Ni": [2.09, 2.24, 2.32], "Si": [2.32]}, "next_atom_beyond_those_A": 2.64, "Voronoi_volume_A3": 13.9, "Bader_charge_e": 0.56}, "top_over_its_two_ends_eV": {"r²SCAN": [0.95, 0.44]}, "top_over_the_lowest_form_eV": {"r²SCAN": 2.47}}], "lowest_route_in_any_direction": {"hops_in_a_repeat": 12, "repeat_A": 3.35, "highest_hop": 2, "migration_barrier_eV": {"r²SCAN": 2.47, "PBEsol": 2.44, "RPBE": 2.26}}}], "at_the_boundary": [{"defect": "In in place of Ni, with one Ni vacancy", "searched": {"PET-MAD": {"starts": 148, "forms": 234, "paths": 810}, "r²SCAN": {"forms": 56, "paths": 44, "further_tops_looked_at": 21}}, "forms": [{"form": "A", "In": {"height_A": 0.95, "neighbours_A": {"Ni": [2.45, 2.48, 2.51, 2.65], "Si": [2.7]}, "next_atom_beyond_those_A": 2.99, "Voronoi_volume_A3": 16.9, "from_the_nearest_Ni_site_A": 1.23, "Bader_charge_e": 0.63}, "antisites": ["Si on Ni, 4.0 Å from the empty site"], "atoms_between_sites": ["In"], "element_of_the_empty_site": "Ni", "emptiest_Ni_site_before_it_was_emptied": {"height_A": 1.33, "neighbours_A": {"Si": [2.28, 2.29, 2.33, 2.35, 2.4, 2.64], "Ni": [2.62, 2.65, 2.66, 2.66, 2.7]}, "next_atom_beyond_those_A": 3.34, "Voronoi_volume_A3": 11.4}, "nearest_atom_to_that_site_now_A": 0.27, "In_to_that_A": 3.13, "host_atoms_well_off_their_sites": 1, "over_the_lowest_form_eV": {"r²SCAN": 0.0}}, {"form": "B", "In": {"height_A": 0.87, "neighbours_A": {"Ni": [2.45, 2.47, 2.48, 2.66, 3.02], "Si": [2.8, 2.85, 2.98, 3.01]}, "next_atom_beyond_those_A": 3.12, "Voronoi_volume_A3": 16.4, "from_the_nearest_Ni_site_A": 1.56, "Bader_charge_e": 0.65}, "antisites": ["Si on Ni, 5.6 Å from the empty site"], "atoms_between_sites": ["In"], "element_of_the_empty_site": "Ni", "emptiest_Ni_site_before_it_was_emptied": {"height_A": 1.3, "neighbours_A": {"Si": [2.31, 2.31, 2.33, 2.34, 2.43, 2.64], "Ni": [2.6, 2.65, 2.67, 2.76, 2.77]}, "next_atom_beyond_those_A": 3.21, "Voronoi_volume_A3": 11.8}, "nearest_atom_to_that_site_now_A": 0.18, "In_to_that_A": 4.7, "host_atoms_well_off_their_sites": 1, "over_the_lowest_form_eV": {"r²SCAN": 0.09}}, {"form": "C", "In": {"height_A": 1.36, "neighbours_A": {"Si": [2.58, 2.64, 2.67, 2.7, 2.79, 2.87], "Ni": [2.69, 2.7, 2.7, 2.73, 2.74]}, "next_atom_beyond_those_A": 3.25, "Voronoi_volume_A3": 15.0, "from_the_nearest_Ni_site_A": 0.15, "Bader_charge_e": 0.48}, "emptiest_Ni_site_before_it_was_emptied": {"height_A": 1.33, "neighbours_A": {"Si": [2.28, 2.29, 2.33, 2.35, 2.4, 2.64], "Ni": [2.62, 2.65, 2.66, 2.66, 2.7]}, "next_atom_beyond_those_A": 3.34, "Voronoi_volume_A3": 11.4}, "nearest_atom_to_that_site_now_A": 1.8, "In_to_that_A": 4.11, "over_the_lowest_form_eV": {"r²SCAN": 0.52}}, {"form": "D", "In": {"height_A": 1.46, "neighbours_A": {"Si": [2.52, 2.57, 2.61, 2.61, 2.72, 3.1], "Ni": [2.59, 2.7, 2.74, 2.85]}, "next_atom_beyond_those_A": 3.19, "Voronoi_volume_A3": 15.6, "from_the_nearest_Ni_site_A": 0.36, "Bader_charge_e": 0.44}, "emptiest_Ni_site_before_it_was_emptied": {"height_A": 2.73, "neighbours_A": {"Si": [2.25, 2.29, 2.31, 2.36, 2.39, 2.44], "Ni": [2.66, 2.68, 2.68, 2.76]}, "next_atom_beyond_those_A": 3.25, "Voronoi_volume_A3": 11.6}, "nearest_atom_to_that_site_now_A": 2.09, "In_to_that_A": 2.49, "over_the_lowest_form_eV": {"r²SCAN": 0.87}}, {"form": "E", "In": {"height_A": 1.14, "neighbours_A": {"Si": [2.52, 2.59, 2.61, 2.69, 2.7, 2.71, 3.11], "Ni": [2.56, 2.58, 2.74, 2.84]}, "next_atom_beyond_those_A": 3.38, "Voronoi_volume_A3": 14.7, "from_the_nearest_Ni_site_A": 0.2, "Bader_charge_e": 0.48}, "emptiest_Ni_site_before_it_was_emptied": {"height_A": 1.3, "neighbours_A": {"Si": [2.31, 2.31, 2.33, 2.34, 2.43, 2.64], "Ni": [2.6, 2.65, 2.67, 2.76, 2.77]}, "next_atom_beyond_those_A": 3.21, "Voronoi_volume_A3": 11.8}, "nearest_atom_to_that_site_now_A": 2.06, "In_to_that_A": 2.45, "over_the_lowest_form_eV": {"r²SCAN": 1.03}}, {"form": "F", "In": {"height_A": 1.18, "neighbours_A": {"Si": [2.54, 2.56, 2.65, 2.75, 2.75, 2.93], "Ni": [2.67, 2.7, 2.71, 2.86]}, "next_atom_beyond_those_A": 3.23, "Voronoi_volume_A3": 15.8, "from_the_nearest_Ni_site_A": 0.31, "Bader_charge_e": 0.47}, "emptiest_Ni_site_before_it_was_emptied": {"height_A": 0.01, "neighbours_A": {"Si": [2.28, 2.29, 2.3, 2.33, 2.35, 2.4], "Ni": [2.6, 2.62, 2.66, 2.77]}, "next_atom_beyond_those_A": 3.25, "Voronoi_volume_A3": 11.2}, "nearest_atom_to_that_site_now_A": 2.05, "In_to_that_A": 2.43, "over_the_lowest_form_eV": {"r²SCAN": 1.05}}, {"form": "G", "In": {"height_A": 0.58, "neighbours_A": {"Si": [2.54, 2.57, 2.66, 2.72, 2.75, 2.82, 2.96], "Ni": [2.66, 2.78, 2.8]}, "next_atom_beyond_those_A": 3.25, "Voronoi_volume_A3": 16.1, "from_the_nearest_Ni_site_A": 0.96, "Bader_charge_e": 0.57}, "emptiest_Ni_site_before_it_was_emptied": {"height_A": 0.01, "neighbours_A": {"Si": [2.28, 2.29, 2.3, 2.33, 2.35, 2.4], "Ni": [2.6, 2.62, 2.66, 2.77]}, "next_atom_beyond_those_A": 3.25, "Voronoi_volume_A3": 11.2}, "nearest_atom_to_that_site_now_A": 1.76, "In_to_that_A": 1.76, "host_atoms_well_off_their_sites": 1, "over_the_lowest_form_eV": {"r²SCAN": 2.38}}], "main_hops": [{"hop": 1, "between_forms": ["A", "D"], "atoms_that_move_A": [["Ni", 2.91], ["Si", 2.29], ["In", 1.01]], "In_at_the_top": {"height_A": 1.67, "neighbours_A": {"Si": [2.49, 2.53, 2.58, 2.66, 2.87], "Ni": [2.58, 2.85, 2.88, 2.93, 2.97, 3.13]}, "next_atom_beyond_those_A": 3.23, "Voronoi_volume_A3": 15.9, "Bader_charge_e": 0.55}, "top_over_its_two_ends_eV": {"r²SCAN": [2.34, 1.47]}, "top_over_the_lowest_form_eV": {"r²SCAN": 2.34}}, {"hop": 2, "between_forms": ["one that isn't listed", "one that isn't listed"], "atoms_that_move_A": [["Ni", 1.96]], "Ni_at_the_top": {"height_A": 2.5, "neighbours_A": {"Si": [2.22, 2.22, 2.31, 2.35, 2.67, 2.76], "Ni": [2.57, 2.58]}, "next_atom_beyond_those_A": 3.01, "Voronoi_volume_A3": 12.7, "Bader_charge_e": -0.42}, "top_over_the_lowest_form_eV": {"r²SCAN": 2.48}}, {"hop": 3, "between_forms": ["G", "one that isn't listed"], "atoms_that_move_A": [["Ni", 1.66]], "Ni_at_the_top": {"height_A": 1.56, "neighbours_A": {"Si": [2.17, 2.29, 2.32, 2.33], "Ni": [2.41, 2.68], "In": [2.55]}, "next_atom_beyond_those_A": 2.95, "Voronoi_volume_A3": 13.1, "Bader_charge_e": -0.4}, "top_over_the_lowest_form_eV": {"r²SCAN": 2.49}}, {"hop": 4, "between_forms": ["one that isn't listed", "one that isn't listed"], "atoms_that_move_A": [["Ni", 2.91]], "Ni_at_the_top": {"height_A": 0.45, "neighbours_A": {"Si": [2.2, 2.22, 2.29, 2.53, 2.58, 2.68], "Ni": [2.38]}, "next_atom_beyond_those_A": 2.89, "Voronoi_volume_A3": 12.9, "Bader_charge_e": -0.56}, "top_over_the_lowest_form_eV": {"r²SCAN": 2.5}}, {"hop": 5, "between_forms": ["F", "C"], "atoms_that_move_A": [["Ni", 2.55]], "Ni_at_the_top": {"height_A": 0.53, "neighbours_A": {"Si": [2.24, 2.25, 2.28, 2.56, 2.66], "Ni": [2.45]}, "next_atom_beyond_those_A": 2.84, "Voronoi_volume_A3": 13.6, "Bader_charge_e": -0.46}, "top_over_its_two_ends_eV": {"r²SCAN": [1.44, 1.98]}, "top_over_the_lowest_form_eV": {"r²SCAN": 2.5}}, {"hop": 6, "between_forms": ["one that isn't listed", "one that isn't listed"], "atoms_that_move_A": [["Ni", 2.71], ["Si", 1.36]], "Ni_at_the_top": {"height_A": 2.45, "neighbours_A": {"Si": [2.2, 2.24, 2.32, 2.35, 2.41, 2.48], "Ni": [2.68]}, "next_atom_beyond_those_A": 3.04, "Voronoi_volume_A3": 12.9, "Bader_charge_e": -0.59}, "top_over_the_lowest_form_eV": {"r²SCAN": 2.52}}, {"hop": 7, "between_forms": ["E", "G"], "atoms_that_move_A": [["Ni", 2.04]], "Ni_at_the_top": {"height_A": 1.26, "neighbours_A": {"Si": [2.17, 2.19, 2.27, 2.54], "Ni": [2.42, 2.66], "In": [2.52]}, "next_atom_beyond_those_A": 3.04, "Voronoi_volume_A3": 13.2, "Bader_charge_e": -0.52}, "top_over_its_two_ends_eV": {"r²SCAN": [1.53, 0.18]}, "top_over_the_lowest_form_eV": {"r²SCAN": 2.56}}], "lowest_route_along_[001]": {"hops_in_a_repeat": 40, "repeat_A": {"[001]": 5.57, "[1-10]": 6.11}, "highest_hop": 7, "migration_barrier_eV": {"r²SCAN": 2.56, "PBEsol": 2.57, "RPBE": 2.33}}, "lowest_route_along_[1-10]": {"hops_in_a_repeat": 25, "repeat_A": {"[001]": 0.0, "[1-10]": 6.11}, "highest_hop": 5, "migration_barrier_eV": {"r²SCAN": 2.5, "PBEsol": 2.37, "RPBE": 2.16}}}], "result": {"in the perfect crystal": {"migration_barrier_eV": {"r²SCAN": 2.47, "PBEsol": 2.44, "RPBE": 2.26}}, "along [001]": {"migration_barrier_eV": {"r²SCAN": 2.56, "PBEsol": 2.57, "RPBE": 2.33}}, "along [1-10]": {"migration_barrier_eV": {"r²SCAN": 2.5, "PBEsol": 2.37, "RPBE": 2.16}}, "segregation_energy_eV_negative_if_bound": {"r²SCAN": -1.22, "PBEsol": -1.15, "RPBE": -1.09}, "easiest_top_over_the_lowest_state_in_the_perfect_crystal_eV": {"r²SCAN": 1.28, "PBEsol": 1.22, "RPBE": 1.06}, "easiest_direction_less_the_perfect_crystal_eV": {"r²SCAN": 0.02, "PBEsol": -0.07, "RPBE": -0.11}, "agreement": "In PBEsol and RPBE the migration barrier is lower along the boundary. In r²SCAN the difference is within 0.05 eV of zero. They span 0.13 eV, or 118% of the largest.", "with_the_segregation_energy_counted": {"about": "That difference plus the segregation energy is the change in the activation energy of the flux that this defect carries, while it's dilute and in equilibrium with the perfect crystal. A strongly bound one soon fills its sites, and then gains less. Another defect may carry more.", "easiest_direction_less_the_perfect_crystal_eV": {"r²SCAN": -1.19, "PBEsol": -1.22, "RPBE": -1.2}, "agreement": "The methods agree on the sign. In r²SCAN, PBEsol and RPBE that flux has a lower activation energy along the boundary. They span 0.03 eV, or 2% of the largest."}, "log10_rates": {"about": "The common logarithm of (kT/h) exp(−E/kT), per second, with that migration barrier as E. The prefactor is assumed, and entropies and correlation are left out, so it may be off by a few powers of ten. It's for a defect that is already there.", "at_100_C": {"easiest direction": {"r²SCAN": -20.9, "PBEsol": -19.1, "RPBE": -16.3, "spread": 4.6}, "perfect crystal": {"r²SCAN": -20.5, "PBEsol": -20.1, "RPBE": -17.6, "spread": 2.9}}, "at_400_C": {"easiest direction": {"r²SCAN": -5.6, "PBEsol": -4.6, "RPBE": -3.0, "spread": 2.6}, "perfect crystal": {"r²SCAN": -5.3, "PBEsol": -5.1, "RPBE": -3.8, "spread": 1.5}}}}, "structures": {"of": "In in place of Ni, with one Ni vacancy, at the boundary, relaxed in r²SCAN", "cell_A": [[5.5689, 6.1081, 0.0], [-5.5689, 6.1081, 0.0], [0.0, 0.0, 25.0817]], "boundary_at_z_A": 12.54, "symbols": "Si Si Si Si Si Si Si Si Si Si Si Si Ni Ni Ni Ni Ni Ni Ni Ni Ni Ni Ni Ni Si Si Si Si Si Si Si Si Si Si Si Si Si Si Si Si Si Si Si Si Si Si Si Si Si Si Si Si Si Si Si Si Si Si Si Si Si Si Si Si Si Si Si Si Si Si Si Si Si Si Si Si Si Si Si Si Si Si Si Si Ni Ni Ni Ni Ni Ni Ni Ni Ni Ni Ni Ni Ni Ni Ni Ni Ni Ni Ni Ni Ni Ni Ni Ni Ni Ni Ni Ni Ni Ni Ni Ni Ni Ni Ni Ni Ni Ni Ni Ni Ni Ni Ni Ni Ni Ni Ni Ni Ni Ni Ni Ni Ni Ni Ni Ni Ni Ni In", "lowest_form_A": [[4.61, 3.31, 0.41], [3.81, 0.9, 0.97], [0.95, 5.47, 1.93], [3.74, 2.42, 23.15], [1.02, 3.96, 24.11], [1.82, 0.26, 24.67], [4.61, 9.42, 0.41], [3.81, 7.01, 0.97], [0.95, 11.58, 1.93], [3.74, 8.52, 23.15], [1.02, 10.06, 24.11], [1.82, 6.37, 24.67], [5.26, 5.53, 0.01], [3.11, 4.83, 1.3], [0.39, 1.62, 1.34], [3.17, 4.68, 23.75], [0.33, 1.78, 23.78], [2.47, 2.48, 25.08], [5.26, 11.64, 0.01], [3.11, 10.94, 1.3], [0.39, 7.73, 1.34], [3.17, 10.78, 23.75], [0.33, 7.89, 23.78], [2.47, 8.59, 25.08], [1.89, 3.08, 2.23], [4.66, 1.53, 3.26], [3.73, 5.17, 3.6], [0.94, 3.66, 4.63], [1.85, 1.25, 5.08], [4.65, 5.82, 6.06], [3.71, 3.39, 6.41], [0.92, 1.84, 7.44], [1.77, 5.52, 7.74], [4.61, 3.99, 8.75], [3.72, 1.58, 9.26], [0.89, 6.05, 10.22], [1.91, 3.77, 10.63], [4.66, 2.23, 11.59], [2.24, 7.71, 11.34], [0.94, 2.92, 13.02], [1.86, 5.23, 13.53], [4.68, 0.7, 14.51], [3.69, 3.07, 14.86], [0.92, 4.64, 15.83], [1.86, 1.0, 16.2], [4.59, 2.49, 17.28], [3.71, 4.92, 17.65], [0.91, 0.34, 18.63], [1.84, 2.78, 19.03], [4.63, 4.31, 20.01], [3.72, 0.62, 20.46], [0.93, 2.12, 21.46], [1.88, 4.6, 21.82], [4.67, 0.03, 22.85], [1.89, 9.19, 2.23], [4.66, 7.65, 3.27], [3.72, 11.28, 3.62], [0.95, 9.78, 4.62], [1.86, 7.35, 5.09], [4.63, 11.93, 6.05], [3.68, 9.48, 6.46], [0.94, 7.97, 7.42], [1.88, 11.62, 7.86], [4.64, 10.14, 8.89], [3.74, 7.65, 9.28], [1.02, 12.32, 10.28], [1.68, 10.01, 10.55], [4.58, 8.29, 11.59], [3.78, 12.0, 12.16], [0.86, 8.95, 13.24], [1.76, 11.39, 13.55], [4.6, 6.83, 14.44], [3.67, 9.22, 14.79], [0.96, 10.76, 15.9], [1.86, 7.08, 16.25], [4.62, 8.59, 17.22], [3.71, 11.02, 17.66], [0.93, 6.45, 18.65], [1.85, 8.88, 19.04], [4.64, 10.42, 20.0], [3.73, 6.74, 20.45], [0.94, 8.23, 21.47], [1.87, 10.71, 21.82], [4.67, 6.14, 22.85], [5.22, 3.76, 2.72], [2.45, 0.79, 2.86], [0.34, 5.93, 4.15], [3.13, 2.94, 4.18], [5.23, 1.98, 5.5], [2.45, 5.1, 5.51], [0.3, 4.08, 6.91], [3.13, 1.13, 6.99], [5.22, 0.16, 8.31], [2.43, 3.25, 8.34], [0.36, 2.33, 9.68], [3.06, 5.44, 9.52], [2.5, 1.5, 11.21], [3.06, 3.5, 12.64], [0.41, 0.76, 12.64], [2.52, 1.33, 13.9], [5.19, 4.57, 14.05], [0.33, 2.4, 15.3], [3.13, 5.39, 15.42], [5.23, 0.23, 16.75], [2.42, 3.22, 16.77], [0.34, 4.18, 18.09], [3.11, 1.05, 18.17], [5.23, 2.05, 19.54], [2.44, 5.04, 19.57], [0.34, 6.01, 20.9], [3.12, 2.88, 20.93], [5.24, 3.85, 22.23], [2.43, 0.71, 22.36], [5.22, 9.87, 2.72], [2.46, 6.9, 2.86], [0.35, 12.04, 4.16], [3.13, 9.06, 4.19], [5.22, 8.08, 5.53], [2.44, 11.21, 5.55], [0.37, 10.22, 6.89], [3.14, 7.2, 7.01], [5.26, 6.22, 8.36], [2.45, 9.36, 8.4], [0.34, 8.43, 9.66], [3.2, 11.57, 9.79], [5.24, 10.46, 11.25], [2.96, 9.74, 12.49], [0.42, 6.69, 12.53], [2.42, 7.48, 13.92], [5.19, 10.69, 13.92], [0.34, 8.51, 15.43], [3.13, 11.49, 15.43], [5.22, 6.34, 16.71], [2.45, 9.31, 16.79], [0.34, 10.28, 18.11], [3.13, 7.17, 18.17], [5.23, 8.16, 19.52], [2.44, 11.15, 19.57], [0.34, 12.12, 20.9], [3.13, 8.99, 20.93], [5.24, 9.96, 22.23], [2.44, 6.82, 22.36], [4.46, 5.21, 11.59]], "top_of_the_easiest_route_A": [[4.61, 3.31, 0.41], [3.81, 0.9, 0.97], [0.95, 5.47, 1.93], [3.74, 2.42, 23.15], [1.02, 3.96, 24.11], [1.82, 0.26, 24.67], [4.61, 9.42, 0.41], [3.81, 7.01, 0.97], [0.95, 11.58, 1.93], [3.74, 8.52, 23.15], [1.02, 10.06, 24.11], [1.82, 6.37, 24.67], [5.26, 5.53, 0.01], [3.11, 4.83, 1.3], [0.39, 1.62, 1.34], [3.17, 4.68, 23.75], [0.33, 1.78, 23.78], [2.47, 2.48, 25.08], [5.26, 11.64, 0.01], [3.11, 10.94, 1.3], [0.39, 7.73, 1.34], [3.17, 10.78, 23.75], [0.33, 7.89, 23.78], [2.47, 8.59, 25.08], [1.87, 3.1, 2.22], [4.64, 1.58, 3.25], [3.72, 5.23, 3.6], [0.95, 3.76, 4.61], [1.84, 1.34, 5.06], [4.6, 5.96, 6.03], [3.68, 3.5, 6.38], [0.92, 1.99, 7.37], [1.77, 5.71, 7.81], [4.52, 4.23, 8.63], [3.66, 1.9, 9.49], [0.94, 6.27, 10.22], [1.88, 3.74, 10.55], [5.24, 2.06, 11.55], [3.38, 6.43, 12.25], [1.07, 2.64, 13.04], [2.0, 4.92, 13.5], [4.74, 0.49, 14.5], [3.7, 2.92, 14.76], [0.92, 4.48, 15.83], [1.89, 0.83, 16.23], [4.63, 2.36, 17.24], [3.72, 4.79, 17.67], [0.93, 0.24, 18.64], [1.87, 2.68, 19.03], [4.66, 4.23, 20.01], [3.73, 0.56, 20.45], [0.94, 2.08, 21.46], [1.9, 4.56, 21.82], [4.68, 0.02, 22.86], [1.87, 9.21, 2.22], [4.64, 7.69, 3.24], [3.72, 11.34, 3.62], [0.95, 9.86, 4.6], [1.81, 7.45, 5.04], [4.61, 12.06, 6.07], [3.72, 9.63, 6.38], [0.92, 8.12, 7.36], [1.8, 11.83, 7.84], [4.55, 10.4, 8.77], [3.66, 7.89, 9.12], [1.1, 12.81, 10.3], [2.01, 10.1, 10.47], [4.7, 8.49, 11.48], [3.78, 12.28, 12.13], [1.2, 8.86, 13.21], [1.75, 11.3, 13.49], [4.61, 6.64, 14.54], [3.73, 9.09, 14.75], [0.98, 10.6, 15.87], [1.86, 6.88, 16.33], [4.66, 8.46, 17.23], [3.72, 10.9, 17.64], [0.93, 6.34, 18.67], [1.87, 8.79, 19.02], [4.66, 10.34, 20.0], [3.74, 6.66, 20.47], [0.94, 8.19, 21.46], [1.9, 10.66, 21.82], [4.68, 6.12, 22.86], [5.2, 3.8, 2.71], [2.44, 0.83, 2.85], [0.32, 6.0, 4.15], [3.12, 3.02, 4.16], [5.2, 2.09, 5.48], [2.42, 5.22, 5.52], [0.33, 4.25, 6.88], [3.11, 1.27, 6.97], [5.18, 0.4, 8.34], [2.39, 3.45, 8.29], [0.23, 2.59, 9.48], [3.08, 5.65, 9.69], [3.1, 2.53, 12.01], [0.2, 0.56, 12.57], [2.52, 1.13, 13.94], [5.26, 4.39, 14.03], [0.38, 2.24, 15.32], [3.14, 5.14, 15.45], [5.24, 0.09, 16.76], [2.46, 3.06, 16.76], [0.36, 4.07, 18.1], [3.13, 0.95, 18.17], [5.24, 1.97, 19.53], [2.46, 4.95, 19.58], [0.35, 5.95, 20.91], [3.14, 2.82, 20.93], [5.25, 3.82, 22.23], [2.45, 0.69, 22.37], [5.2, 9.9, 2.72], [2.44, 6.94, 2.84], [0.33, 12.11, 4.15], [3.12, 9.12, 4.16], [5.21, 8.19, 5.46], [2.43, 11.32, 5.52], [0.34, 10.38, 6.84], [3.1, 7.37, 6.91], [5.2, 6.44, 8.3], [2.41, 9.6, 8.23], [0.37, 8.76, 9.53], [3.14, 11.9, 9.72], [2.34, 7.89, 10.99], [5.22, 10.72, 11.08], [3.14, 9.91, 12.43], [0.54, 6.48, 12.64], [2.43, 7.3, 14.17], [5.3, 10.46, 13.84], [0.37, 8.34, 15.37], [3.16, 11.33, 15.4], [5.25, 6.19, 16.74], [2.48, 9.17, 16.75], [0.36, 10.17, 18.1], [3.15, 7.07, 18.2], [5.25, 8.08, 19.53], [2.46, 11.06, 19.56], [0.36, 12.06, 20.9], [3.14, 8.93, 20.92], [5.25, 9.93, 22.22], [2.45, 6.8, 22.37], [4.94, 4.62, 11.27]]}, "notes_on_the_results": {"doubts": ["For In in place of Ni, with one Ni vacancy, at the boundary: in this narrow cell it can travel through its periodic image, by a closed row of displaced atoms or by leaving a part of itself behind, which is no lone defect's route. Such forms, and the hops whose proposed paths do so, were set aside. ", "For In in place of Ni, with one Ni vacancy, at the boundary: its lowest form has an atom on another element's site, and might come apart. Such forms weren't sought systematically, so other cells may have one that was missed. In r²SCAN, at the relaxations' settings, it lies 0.19 eV under the lowest relaxed form with none, from which its barriers would be that much lower.", "For In in place of Ni, with one Ni vacancy, at the boundary: its route along [001] passes a form with an atom on another element's site, and such routes weren't sought systematically.", "For In in place of Ni, with one Ni vacancy, at the boundary: its route along [1-10] passes a form with an atom on another element's site, and such routes weren't sought systematically.", "For In in place of Ni, with one Ni vacancy, in the perfect crystal: its lowest form has an atom on another element's site, and might come apart. Such forms weren't sought systematically, so other cells may have one that was missed. In r²SCAN, at the relaxations' settings, it lies 0.32 eV under the lowest relaxed form with none, from which its barriers would be that much lower.", "For In in place of Ni, with one Ni vacancy, in the perfect crystal: its route in any direction passes a form with an atom on another element's site, and such routes weren't sought systematically."]}, "run_times": ["search for forms and paths on the learned potential PET-MAD, 3 runs (143 atoms): 32 to 4,083 s each on 16 vCPUs (AMD EPYC 9755, Intel Xeon).", "r²SCAN relaxations of forms, paths and saddles in the DFT code, 36 runs (143 atoms): 9 to 245 s each on one H100.", "force constants on the learned potential PET-MAD, from which DFT's optimiser starts, 23 runs (143 atoms): 35 to 431 s each on 8 vCPUs (AMD EPYC, AMD EPYC 9755, Intel Xeon).", "search for forms and paths on the learned potential PET-MAD, 43 runs (95 to 143 atoms): 2 to 1,450 s each on 8 vCPUs (AMD EPYC, AMD EPYC 9755, Intel Xeon).", "r²SCAN single point, with a search for lower electronic states, in the DFT code, 14 runs (143 atoms): 36 to 52 s each on one H100.", "PBEsol stresses of the perfect crystal, for its lattice, in the DFT code (8 atoms): 54 s on 16 vCPUs (AMD EPYC).", "PBEsol single point, with a search for lower electronic states, in the DFT code, 5 runs (143 atoms): 21 to 28 s each on one H100.", "RPBE stresses of the perfect crystal, for its lattice, in the DFT code (8 atoms): 49 s on 16 vCPUs (AMD EPYC).", "RPBE single point, with a search for lower electronic states, in the DFT code, 5 runs (143 atoms): 19 to 34 s each on one H100.", "r²SCAN single point, with a search for lower electronic states, in the DFT code (144 atoms): 32 s on one H200.", "PBEsol single point, with a search for lower electronic states, in the DFT code (144 atoms): 21 s on one H200.", "RPBE single point, with a search for lower electronic states, in the DFT code (144 atoms): 19 s on one H200.", "r²SCAN relaxations of forms, paths and saddles in the DFT code, 37 runs (95 atoms): 76 to 3,594 s each on 8 vCPUs (AMD EPYC 9755).", "r²SCAN single point, with a search for lower electronic states, in the DFT code, 9 runs (95 to 96 atoms): 413 to 972 s each on 8 vCPUs (AMD EPYC, AMD EPYC 9755).", "PBEsol single point, with a search for lower electronic states, in the DFT code, 3 runs (95 to 96 atoms): 172 to 270 s each on 8 vCPUs (AMD EPYC, AMD EPYC 9755).", "RPBE single point, with a search for lower electronic states, in the DFT code, 3 runs (95 to 96 atoms): 156 to 286 s each on 8 vCPUs (AMD EPYC, AMD EPYC 9755)."]}